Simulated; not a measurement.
{"formula": "Ba2YMoO6", "space_group": "P2_1/c", "property": "relaxed structure and formation energy", "method": {"name": "r²SCAN+U (U = 2.7 eV on Mo)", "program": "dft", "known_error": "On oxides and halides with a U in our tests, it missed measured formation enthalpies by 0.03 eV per atom and volumes by 1% on average. Its competing phases and elements may have used any of our builds. Put on one zero, their energies agreed within 0.13 meV per atom in nine of ten, but about one magnetic run in fifty ended in another state."}, "notes": ["The hull is built from a list of measured and predicted phases of these elements, in the same method. Most of those were relaxed by a learned potential and then loosely by DFT, which in a few left the potential's cell as it was.", "The energies of the metals with a U, and of O₂, F₂ and Cl₂, each have a shift that is fitted to measured formation enthalpies.", "A label such as O1 counts that element's sites, in the structure's order.", "The crystal's structure is within 0.1 Å of space group C2/m.", "The formation energy is relative to bcc Ba, hcp Y (ferromagnetic in r²SCAN, unlike the real metal; the moments lower that metal by about 40 meV per Y atom), Mo's fitted energy and O₂'s fitted energy.", "The gap in r²SCAN+U may be too narrow, but a U on Mo or W can also open a gap in a crystal that is really a metal.", "r²SCAN+U can choose the wrong magnetic order, or give one to a crystal that really has none.", "A U can give moments to a compound with one d electron that really has none, as it does the metal SrVO₃, and VO₂, whose ions really pair."], "caution": "Some of these results are doubtful; see the notes after them.", "structure": {"cell": {"a": 5.938, "b": 5.929, "c": 10.334, "beta": 125.05}, "sites": [["Ba", "4e", 0.2504, -0.0001, 0.7501], ["Y", "2a", 0, 0, 0], ["Mo", "2d", 0.5, 0, 0.5], ["O", "4e", 0.2522, 0.2384, 0.4903], ["O", "4e", 0.2623, 0.771, 0.4912], ["O", "4e", 0.2812, -0.0005, 0.2626]], "relaxed_in": "r²SCAN+U (U = 2.7 eV on Mo)", "before_relaxation": {"source": "a guess, made by putting other elements into a known structure and scaling its cell", "space_group": "P2_1/c", "cell": {"a": 6.028, "b": 6.016, "c": 10.476, "beta": 124.91}, "sites": [["Ba", "4e", 0.2454, 0.0236, 0.748], ["Y", "2a", 0, 0, 0], ["Mo", "2d", 0.5, 0, 0.5], ["O", "4e", 0.1907, 0.2146, 0.4694], ["O", "4e", 0.2652, 0.7308, 0.4709], ["O", "4e", 0.3113, 0.0103, 0.2539]]}}, "values": {"formation_energy_eV_per_atom": -3.092, "energy_above_hull_meV_per_atom": 0, "band_gap_eV": 0.74, "density_g_per_cm3": 6.19, "volume_Å3_per_atom": 14.89, "magnetic_order": "ferromagnetic", "kind_of_order_is_decided_in_this_method": true, "net_moment_μB_per_formula_unit": 1.0, "dimensions_of_bonding": 3, "is_polar": false, "nearest_neighbours_Å": {"Mo–O": 1.92, "Y–O": 2.2, "Ba–O": 2.86}, "neighbours": {"Ba": "12 O at 2.86 to 3.08 Å [BaO₁₂ cuboctahedron]", "Y": "6 O (2 at 2.20, 2 at 2.22 and 2 at 2.28 Å) [YO₆ octahedron]", "Mo": "6 O (2 at 1.92, 2 at 2.00 and 2 at 2.01 Å) [MoO₆ octahedron]", "O1": "1 Mo at 2.00 Å, 1 Y at 2.20 Å and 4 Ba (1 at 2.92, 1 at 2.93 and 2 at 3.04 Å)", "O2": "1 Mo at 1.92 Å, 1 Y at 2.28 Å and 4 Ba (2 at 2.93 and 2 at 3.04 Å)", "O3": "1 Mo at 2.01 Å, 1 Y at 2.22 Å and 4 Ba at 2.86 to 3.08 Å"}, "shortest_distances_of_other_pairs_Å": {"Ba–Mo": 3.64, "Ba–Y": 3.64}, "lowest_mixture_of_other_formulas": [{"formula": "Ba3Y2MoO9", "space_group": "C2/c", "share_of_atoms": 0.75, "formation_energy_eV_per_atom": -3.204, "structure_is_by_analogy": true}, {"formula": "BaMoO3", "space_group": "P4/mmm", "share_of_atoms": 0.25, "formation_energy_eV_per_atom": -2.641, "structure_is_by_analogy": true}], "energy_above_that_mixture_meV_per_atom": -28}, "notes_on_the_results": {"notes": ["DFT reaches this structure both by itself and after a learned potential has taken the relaxation's first steps. No distortion of lower symmetry was looked for, except any that an order of spins or orbitals brings, so the crystal may be unstable against one.", "Through its 12 O, Ba shares faces with 6 Ba, 4 Y and 4 Mo, and corners with 12 Ba. Through its 6 O, Y shares faces with 8 Ba, and corners with 6 Mo. Through its 6 O, Mo shares faces with 8 Ba, and corners with 6 Y.", "Another structure of this formula, one built by analogy with a form of Ba₂SmMoO₆, in space group Fm-3m, lies 4 meV per atom above the crystal, which counts as a tie, and has nearly the same volume.", "Occupations of the d shells' natural orbitals, out of 1 for each spin, with U = 2.7 eV on Mo: Mo, majority 0.96, 0.41, 0.38, 0.35, 0.33 and minority 0.38 × 2, 0.29 × 2, 0.23.", "The electrons with a U may settle in several states, and this is the lowest that a search found in this cell.", "Whether the band gap is direct is left open, since the calculated cell is nearly 2 copies of a smaller one, whose bands it folds together."]}, "run_times": {"relaxation_and_ground_state": ["The learned potential PET-MAD, first guess at the structure, which DFT may not use (20 atoms): 18 s on 4 vCPUs (AMD EPYC).", "r²SCAN+U single point, 8 runs (20 atoms): from 12 s (24 k-points, spin-polarised, light settings) to 55 s (36 k-points, spin-polarised) on 4 vCPUs (Intel Xeon), summing to 4.2 min.", "r²SCAN+U single point, 14 runs (spin-polarised): from 11 s (20 atoms, 36 k-points, light settings) to 80 s (80 atoms, 18 k-points, light settings) on 16 vCPUs, summing to 6.2 min.", "r²SCAN+U search for the lowest filling of the orbitals, 3 runs (20 atoms, 8 k-points, spin-polarised, light settings): 15 s to 5.2 min each on 4 vCPUs (Intel Xeon), summing to 9.4 min.", "r²SCAN+U relaxation, 8 runs (spin-polarised): from 29 s (20 atoms, 140 k-points, 2 steps) to 6.0 min (40 atoms, 32 k-points, 19 steps) on 16 vCPUs, summing to 14 min.", "r²SCAN+U single point with band energies, 3 runs (20 atoms, 160 k-points, spin-polarised): from 21 s (bands at 10 k-points) to 52 s (bands at 149 k-points) on 16 vCPUs (AMD EPYC), summing to 95 s.", "Together these used 6.6 vCPU-hours."]}}